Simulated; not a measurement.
{"formula": "MnNi4", "space_group": "Immm", "property": "plasma frequency and Fermi velocity", "method": {"name": "r²SCAN", "program": "The DFT code and BoltzTraP2 26.3.1", "known_error": "In our tests on 28 metals, its plasma frequencies missed the measured ones by 13% in the median and were mostly too high, most of all in the magnets Fe and FeSn, at 1.7 and 2.6 times the measured."}, "notes": ["BoltzTraP2 interpolated the bands from 1449 irreducible k-points. The sums over the Fermi surface are at 300 K, without spin–orbit coupling. The plasma frequency is Drude's, unscreened. All electrons are taken to have one mean free path λ, which isn't calculated. Correlations that make electrons heavier are left out.", "These are the figures of the magnetic order that is given, and can change much with that order.", "The remaining notes are on the crystal's structure and ground state.", "Another structure of this formula, one from Alexandria in space group I4/m, lies 20 meV per atom below the crystal.", "r²SCAN can give a metal moments that are too large, or that the real one lacks, and can choose the wrong order."], "values": {"plasma_frequency_eV": 6.07, "rms_fermi_velocity_1e5_m_per_s": 4.83, "resistivity_times_mean_free_path_1e-16_ohm_m2": 8.48, "lowest_plasma_frequency_eV": 5.55, "highest_plasma_frequency_eV": 6.64, "resistivity_times_mean_free_path_along_best_axis_1e-16_ohm_m2": 6.12, "resistivity_times_mean_free_path_along_worst_axis_1e-16_ohm_m2": 13.7, "spin_polarisation_of_current_percent": 61}, "structure": {"cell": {"a": 2.574, "b": 3.417, "c": 12.697}, "sites": [["Mn", "2a", 0, 0, 0], ["Ni", "4i", 0, 0, 0.2025], ["Ni", "4i", 0, 0, 0.3948]], "relaxed_in": "r²SCAN", "starting_structure": "a calculated one from the Alexandria database"}, "ground_state": {"method": "r²SCAN", "program": "dft", "energy_above_hull_meV_per_atom": 74, "magnetic_order": "ferromagnetic"}, "notes_on_the_results": {"notes": ["The plasma frequency is 6.64 eV along a, 5.96 along b and 5.55 along c, with a root mean square of 6.07.", "The resistivity times λ is 6.12 × 10⁻¹⁶ Ω m² along a, 8.53 along b and 13.7 along c, with a harmonic mean of 8.48.", "The mean plasma frequency is 5.44 eV for the majority spin and 2.68 eV for the minority spin, which add in squares. In these sums the two spins have 0.15 and 0.52 states per eV and atom, with root-mean-square velocities of 9.20 and 2.42 × 10⁵ m/s. With one relaxation time, the current's spin polarisation is 61%, in favour of the majority spin."]}, "run_times": {"this_property": ["r²SCAN single point with band energies, 7 runs (5 atoms, 1,620 k-points, spin-polarised): from 11 s (bands at 229 k-points) to 18 s (bands at 591 k-points) on 16 vCPUs (AMD EPYC), summing to 1.7 min.", "BoltzTraP2, band interpolation and Boltzmann transport, 3 runs (5 atoms, 15 bands): from 31 s (229 irreducible k-points) to 44 s (1,449 irreducible k-points) on 4 vCPUs (AMD EPYC), summing to 1.8 min.", "Together these used 34 vCPU-minutes."]}}